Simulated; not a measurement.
{"material": "Ccce AuSn₄(010) on P-6m2 NbN(10-10)", "family": "joints between two conductors", "design": {"substrate": "NbN P-6m2", "film": "AuSn4", "fit": 1}, "method": "One abrupt interface between two stoichiometric slabs in vacuum, at 0 K, with the film strained to the substrate. Indices are on the axes of each space group's standard setting. Each crystal was relaxed beforehand in r²SCAN+rVV10 in VASP. The learned potential PET-MAD ranked its faces and endings, and with D3 chose the arrangement, and but for magnetic metals and some other magnets set the film's thinning and inner displacements and each slab's far face, which DFT holds as they are. r²SCAN+rVV10 in our DFT code (PAW, 480 eV, dipole correction) relaxed up to 6 Å on each side of the interface, and the same atoms of each slab alone, for up to three pairs of endings. The values are those of the pair with the highest work of separation less the cost of its two cuts, which is the potential's less what the bare slabs gain in DFT.", "check_against_measurements": {"summary": "The works were compared with published values for 30 pairs. The 6 pairs of solid elements, whose values rest on estimated surface energies, were 0.27 J/m² off (root mean square), but the 24 of a metal on a carbide, nitride or boride, mostly measured as liquid drops and then raised by 28% (the median by which the solid metals' calculated surface energies exceed their liquids' measured surface tensions), were 1.3 J/m² too high on average, and their differences hardly beat predicting none (1.15 against 1.26 J/m²). The work functions of 41 faces, nearly all of elements, were 0.31 eV off, and 0.11 eV too low on average. Works between other compounds, and the distance, are unchecked. About a fifth of the library was added after this comparison: most of its magnets, ordered alloys and semimetals, every crystal of over 24 atoms, and those with Pr, Nd or a noble gas.", "properties": {"work of separation": {"bar": "missed, with an error in a change of 1.18 J/m², against a bar of 0.45 and 1.44 for predicting no change", "least_change_taken_as_resolved": "1.45 J/m²"}, "contact potential": {"bar": "missed, with an error in a change of 0.41 eV, against a bar of 0.30 and 0.82 for predicting no change", "least_change_taken_as_resolved": "0.45 eV"}}}, "warnings": ["Nothing tests how far the two crystals would react in time, or whether this interface could be grown. Other faces, endings or oxygen contents can give very different values."], "caution": "Some of these results are doubtful; see the notes after them.", "substrate": {"formula": "NbN", "space_group": "P-6m2", "lattice_lengths_A": [2.948, 2.948, 2.873], "face": "(10-10)", "cells_in_the_ending": 1, "outer_planes_before_relaxing": "N, Nb at 0.9 Å, N at 2.6 Å", "on_the_relaxed_bare_face": "each element's outermost atom lies at a depth of 0.0 Å for N and 0.6 Å for Nb", "bare_work_function_eV": 5.58}, "film": {"formula": "AuSn4", "space_group": "Ccce", "lattice_lengths_A": [6.533, 11.803, 6.516], "face": "(010)", "cells_in_the_ending": 1, "outer_planes_before_relaxing": "Au, Sn₄ at 1.5 Å (the cut goes through a plane of Au₂, and leaves it partly filled, with Au)", "on_the_relaxed_bare_face": "each element's outermost atom lies at a depth of 0.0 Å for Au and 0.5 Å for Sn", "note": "The lattice lengths are the unstrained crystal's, and the bare levels the strained film's.", "bare_work_function_eV": 4.36}, "fit": "1 cell of AuSn₄(010) on 5 of NbN(10-10), with [001] along [1-21-6], in 42.3 Å² and 70 atoms; the film is strained by +1.0% and −1.5% in the plane and +0.4% along its normal", "values": {"work_of_separation_J_per_m2": 1.05, "shortest_distance_across_A": 2.26, "contact_potential_eV": -1.22}, "standard_errors": {}, "definitions": {"work_of_separation_J_per_m2": "The energy to part the interface into two relaxed slabs, with the film still strained.", "shortest_distance_across_A": "The shortest distance between an atom of the substrate and one of the film.", "contact_potential_eV": "The film's work function less the substrate's, on the bare faces that join."}, "search": ["the learned potential PET-MAD, with D3's dispersion, relaxed 32 placings, and has a work of separation of 1.18 J/m² for this one", "NbN ends, before relaxing and in one cell of its face, in N, Nb at 0.9 Å, N at 2.6 Å", "AuSn₄ ends, before relaxing and in one cell of its face, in Au, Sn₄ at 1.5 Å (the cut goes through a plane of Au₂, and leaves it partly filled, with Au)"], "other_endings": [], "bonding": "shortest distance across 2.26 Å (Sn–N, the film's atom first); contacts within 1.17 times their covalent radii and 0.7 Å of both atoms' shortest: Sn–N 9.4 per nm² at 2.26–2.39 Å", "structure": {"cell_A": [[-5.746, 2.948, 0.0], [-2.873, -5.896, 0.0], [0.0, 0.0, 35.84]], "symbols": "Nb N Nb N Nb N Nb N Nb N Nb N Nb N Nb N Nb N Nb N Nb N Nb N Nb N Nb N Nb N Nb N Nb N Nb N Nb N Nb N Nb N Nb N Nb N Nb N Nb N Au Sn Sn Sn Sn Sn Sn Sn Sn Au Au Sn Sn Sn Sn Sn Sn Sn Sn Au", "substrate_atoms": 50, "positions_from_the_learned_potential_A": [[-5.75, -0.0, 6.6], [-4.31, -1.48, 7.44], [-5.75, -1.48, 9.12], [-4.31, -2.95, 9.98], [-5.75, -0.0, 11.69], [-4.31, -1.47, 12.54], [-5.74, -1.47, 14.25], [-4.31, -2.94, 15.09], [-5.74, -2.96, 16.81], [-4.31, -1.48, 17.52], [-5.75, 2.95, 6.6], [-4.31, 1.47, 7.44], [-5.75, 1.47, 9.12], [-4.31, -0.0, 9.98], [-5.75, 2.95, 11.69], [-4.31, 1.47, 12.54], [-5.74, 1.47, 14.25], [-4.31, 0.0, 15.09], [-5.74, 0.0, 16.81], [-4.31, 1.47, 17.53], [-2.87, -0.0, 6.6], [-1.44, -1.48, 7.44], [-2.87, -1.48, 9.12], [-1.44, -2.95, 9.98], [-2.87, -0.0, 11.69], [-1.44, -1.47, 12.54], [-2.87, -1.47, 14.25], [-1.44, -2.95, 15.1], [-2.88, -2.95, 16.81], [-1.43, -1.47, 17.52], [-5.75, -2.95, 6.6], [-4.31, -4.43, 7.44], [-2.87, 1.47, 9.12], [-1.44, -0.0, 9.98], [-5.75, -2.95, 11.69], [-4.31, -4.42, 12.54], [-5.74, -4.42, 14.25], [-1.44, -0.0, 15.09], [-2.87, 0.01, 16.81], [-4.31, -4.42, 17.5], [-2.87, -2.95, 6.6], [-7.18, -1.48, 7.44], [-2.87, -4.42, 9.12], [-7.18, -2.95, 9.98], [-2.87, -2.95, 11.69], [-7.18, -1.47, 12.54], [-2.87, -4.42, 14.25], [-7.18, -2.95, 15.1], [-2.88, -5.89, 16.81], [-7.18, -1.47, 17.53], [-6.23, 1.56, 29.24], [-5.46, -0.91, 28.77], [-4.13, -4.81, 28.77], [-6.65, -3.5, 28.82], [-2.94, -2.22, 28.8], [-5.78, 0.11, 25.98], [-0.95, 0.08, 25.97], [-6.24, -3.34, 25.91], [-3.36, -2.36, 25.9], [-7.67, -1.38, 24.38], [-3.36, 0.1, 24.41], [-4.77, 2.06, 22.88], [-1.96, -1.86, 22.87], [-5.31, -1.27, 22.79], [-4.34, -4.23, 22.66], [-4.17, 1.44, 19.81], [-7.29, -1.43, 19.74], [-4.32, -1.59, 19.78], [-1.38, -1.35, 19.78], [-4.29, -4.43, 19.91]], "relaxed_positions_A": [[-5.75, -0.0, 6.6], [-4.31, -1.48, 7.44], [-5.75, -1.48, 9.12], [-4.31, -2.95, 9.98], [-5.75, 0.0, 11.69], [-4.31, -1.47, 12.54], [-5.75, -1.47, 14.24], [-4.31, -2.94, 15.09], [-5.74, -2.96, 16.79], [-4.32, -1.48, 17.49], [-5.75, 2.95, 6.6], [-4.31, 1.47, 7.44], [-5.75, 1.47, 9.12], [-4.31, -0.0, 9.98], [-5.75, 2.95, 11.69], [-4.31, 1.47, 12.54], [-5.75, 1.47, 14.24], [-4.31, -0.0, 15.1], [-5.74, 0.0, 16.79], [-4.31, 1.47, 17.49], [-2.87, -0.0, 6.6], [-1.44, -1.48, 7.44], [-2.87, -1.48, 9.12], [-1.44, -2.95, 9.98], [-2.87, 0.0, 11.69], [-1.44, -1.47, 12.54], [-2.87, -1.47, 14.24], [-1.44, -2.95, 15.1], [-2.88, -2.95, 16.79], [-1.43, -1.47, 17.49], [-5.75, -2.95, 6.6], [-4.31, -4.43, 7.44], [-2.87, 1.47, 9.12], [-1.44, -0.0, 9.98], [-5.75, -2.95, 11.69], [-4.31, -4.42, 12.54], [-5.75, -4.42, 14.24], [-1.44, -0.0, 15.09], [-2.87, 0.0, 16.79], [-4.31, -4.43, 17.43], [-2.87, -2.95, 6.6], [-7.18, -1.48, 7.44], [-2.87, -4.42, 9.12], [-7.18, -2.95, 9.98], [-2.87, -2.95, 11.69], [-7.18, -1.47, 12.54], [-2.87, -4.42, 14.24], [-7.18, -2.95, 15.1], [-2.88, -5.89, 16.79], [-7.19, -1.47, 17.5], [-6.2, 1.59, 29.31], [-5.43, -0.89, 28.84], [-4.09, -4.78, 28.84], [-6.62, -3.47, 28.89], [-2.91, -2.19, 28.87], [-5.74, 0.14, 26.04], [-0.92, 0.1, 26.04], [-6.21, -3.31, 25.98], [-3.33, -2.33, 25.97], [-7.64, -1.35, 24.45], [-3.33, 0.12, 24.48], [-4.74, 2.1, 22.92], [-1.92, -1.85, 22.93], [-5.26, -1.23, 22.86], [-4.34, -4.2, 22.74], [-4.15, 1.45, 19.87], [-7.3, -1.43, 19.76], [-4.34, -1.63, 19.8], [-1.39, -1.34, 19.84], [-4.29, -4.43, 19.93]], "largest_force_eV_per_A": 0.029}, "notes_on_the_results": {"warnings": ["The joined cell has rearranged, moving an atom of Au in AuSn₄ by 2.2 Å, and another search could end elsewhere."]}, "run_times": ["structure search with the learned potential PET-MAD and D3 (70 atoms): 179 s on 16 vCPUs (AMD EPYC).", "r²SCAN+rVV10 relaxation of a slab in our DFT code, 3 runs (20 to 70 atoms): 43 to 228 s each on 16 vCPUs (AMD EPYC, Intel Xeon).", "r²SCAN+rVV10 single point of a slab in our DFT code, 3 runs (20 to 70 atoms): 24 to 215 s each on 16 vCPUs (AMD EPYC, Intel Xeon)."]}